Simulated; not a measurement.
{"formula": "Bi2Te2O7", "space_group": "C2/m", "property": "vacancy", "of": {"defect": "O vacancy", "charge": 0}, "method": {"name": "r²SCAN supercell, relaxed in a fixed cell", "program": "dft", "known_error": "In 25 pure metals the vacancy's energy was 0.3 eV from the measured one on average and up to 1.1 eV off, and O's in twelve oxides 0.8 eV and up to 1.9; no alloy or metallic compound was checked, and of magnetic compounds only two oxides, whose O vacancies were 0.3 and 0.9 eV too high."}, "notes": ["Only the neutral defect was calculated, though in a crystal with a gap a charged one may cost less.", "An element's sites are numbered in the order in which the structure lists them.", "The values leave out spin–orbit coupling.", "The remaining notes are on the crystal's structure and ground state.", "With spin–orbit coupling a gap in r²SCAN is usually too narrow, so it needn't be nearer the real one than the gap without."], "structure": {"cell": {"a": 8.161, "b": 7.837, "c": 5.853, "beta": 98.38}, "sites": [["Bi", "4g", 0, 0.277, 0], ["Te", "4i", 0.2463, 0, 0.5756], ["O", "2c", 0, 0, 0.5], ["O", "4i", 0.4999, 0, 0.2273], ["O", "8j", 0.2331, 0.1877, 0.7768]], "relaxed_in": "r²SCAN", "starting_structure": "a calculated one from the Alexandria database"}, "values": {"formation_energy_with_its_atom_put_in_its_element_eV": null, "element_as": null, "change_of_net_moment_muB": null}, "ground_state": {"method": "r²SCAN", "program": "dft", "energy_above_hull_meV_per_atom": 52, "magnetic_order": "none"}, "notes_on_the_results": {"notes": ["Its energy isn't settled. Of the 56 atoms over 5.1 Å away, it moves 1 by more than the 0.5 Å that is allowed. The largest such move is O's 0.54 Å, so the supercell may be too small for it, or the crystal unstable. In a supercell of 88 atoms that repeats every 11.7 Å, the calculation gave 2.84 eV for the vacancy on O3, against O₂ molecules. The vacancy is set against the supercell relaxed without it, which lies 0.08 eV under the undistorted crystal. A lone vacancy's energy in this crystal may be very different, so nothing here counts as a value. A learned potential (PET-OMat) finds the crystal itself ready to distort, as DFT does, so DFT started from the undistorted crystal. Other minima weren't looked for, and one may be lower.", "The remaining notes are on the crystal's structure and ground state.", "The crystal lies 52 meV per atom above another structure of this formula, one from the Materials Project in space group Pbcn.", "Without spin–orbit coupling, a wide gap in r²SCAN of an oxide of Bi is typically within about 10% of the measured edge of absorption."]}, "run_times": {"this_property": ["The learned potential PET-OMat, relaxations of a supercell with a vacancy (87 atoms, 3 defect positions): 2.3 min on 16 vCPUs (AMD EPYC).", "r²SCAN relaxation in a fixed cell, 4 runs (4 k-points): from 35 s to 61 s (both of those: 87 atoms, 12 steps) on 16 vCPUs (AMD EPYC), summing to 3.2 min.", "r²SCAN single point, 8 runs: from 29 s (87 atoms, 4 k-points, spin-polarised) to 46 s (88 atoms, 12 k-points) on 16 vCPUs (AMD EPYC), summing to 5.0 min.", "r²SCAN single point, 2 runs (11 atoms): 8 s (32 k-points) and 11 s (96 k-points) on 4 vCPUs (Intel Xeon).", "Together these used 2.8 vCPU-hours.", "Its runs, timed or not, include those on the perfect crystal, but not any shared ones behind its element's energy."]}}